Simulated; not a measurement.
{"subject": "Segregation of F as an interstitial to the Σ7 (321)[-111] symmetric tilt boundary of NiAl (CsCl type)", "series": ["Guests as interstitials at the Σ7 (321)[-111] symmetric tilt boundary of NiAl (CsCl type), in which the guest changes", "F as an interstitial at the grain boundaries of NiAl (CsCl type), in which the boundary changes"], "method": "Plane-wave PAW r²SCAN, at a cutoff of 570 eV, with no spin–orbit coupling, zero-point energy or entropy. The periodic cell has 204 sites and one guest for every 0.92 nm² of the boundary, 9.1 Å from its images. Its size is fixed, and its second boundary, whose atoms are held, is 13.2 Å away. The learned potential PET-MAD proposed forms at the boundary from 66 starts. r²SCAN relaxed 13 of those forms, mostly the likeliest to be lowest. The perfect crystal, in a cell of 128 sites, was searched likewise. The potential also started the guest on the host's sites, with that atom pushed into a hole or onto the face, and in further holes. Forms that DFT found lower from those are included. Throughout, the perfect crystal included, the guest is an added atom. It may prefer another sort of site, which isn't compared here. A guest beside a vacancy wasn't tried, and a large one may lie lower there. Relaxations ran to 0.015 eV/Å, looser than the program's default, on 4 k-points with a Gaussian smearing of 0.25 eV. Each energy is a single point on 24 k-points, at a smearing of 0.15 eV, with a search for lower electronic states, extrapolated to no smearing. In those the program solves a few k-points and interpolates to the rest, which isn't its default, and the search's trials take a coarser mesh. The other cells' meshes are about as dense. The other methods are such single points on r²SCAN's lowest structures, scaled to their own volume of NiAl: PBEsol (510 eV, lengths × 0.9993) and RPBE (510 eV, lengths × 1.0186). Neighbours are an element's atoms up to 1.25 times as far as its nearest. A Bader charge is left out where the program warned that the basins are ill-defined. A segregation energy is a form's energy less that of the guest's lowest form in the perfect crystal, so a negative one means that the boundary binds it. Whether the guest would dissolve or precipitate isn't tested.", "known_errors": "In our tests on 6 cases in conducting compounds, twice the area moved the lowest segregation energy by 0.03 eV on average (3% of the mean size, and at most 0.05 eV), and the change in the work of separation by 0.02 eV on average (2% of the mean size, and at most 0.03 eV). Harder searches on other potentials found a form over 0.05 eV lower, in the bulk or at the boundary, in 1 of 20 random cases, and on the faces in 1 of 20. The wider cells were of NiAl, RuAl and TiN, the searches were in those, ZrN and TaN, and neither had a silicide or an antisite. An added guest in a conducting compound has many forms. ", "lab_check": "Too few measurements could be compared to pass or fail our segregation energies in conducting compounds. Against the only one, a loosely measured free energy in NiAl, r²SCAN bound the guest too strongly, by 438% of the measured size.", "clean_boundary": {"method": "r²SCAN", "crystal": "CsCl type", "sigma": 7, "disorientation_deg": 38.21, "energy_J_m2": 1.101, "excess_volume_A": 0.23, "work_of_separation_J_m2": 3.0, "roomiest_hole_radius_A": 1.91, "roomiest_hole_radius_in_the_bulk_A": 1.6, "repeat_in_coincidence_cells": 1, "found_by": "A search of 787 trials on interatomic potentials, ranked by the learned PET-MAD, varied the grains' slide, the boundary's number of atoms and its repeat, at the crystal's composition. r²SCAN relaxed the lowest candidates, and this is the lowest of those that ended soundly, or the simplest that ties with it."}, "in_the_perfect_crystal": [{"form": "interstitial", "r²SCAN": {"nearest_site_of_the_clean_cell_A": 1.5, "guest_to_neighbours_A": {"Al": [1.78, 1.78], "Ni": [2.1, 2.11, 2.59, 2.6]}, "guest_Voronoi_volume_A3": 9.3, "largest_move_of_the_host_A": 0.37}}], "at_the_boundary": [{"form": "near a site of Ni, whose atom it has pushed into a hole, 1.4 Å from the plane", "such_places_per_nm2": 3.26, "r²SCAN": {"site_without_the_guest": {"neighbours": "7 Al at a mean 2.55 Å and 5 Ni at a mean 2.90 Å", "Voronoi_volume_A3": 13.3}, "guest_to_the_pushed_atom_A": 3.46, "guest_off_that_site_A": 0.93, "guest_to_neighbours_A": {"Al": [1.89, 1.92, 2.14]}, "guest_Voronoi_volume_A3": 13.4, "largest_move_of_the_host_but_for_the_pushed_atom_A": 1.12, "guest_Bader_charge_e": -1.05, "segregation_energy_eV": -1.96}}, {"form": "interstitial, 0.2 Å from the plane", "such_places_per_nm2": 3.26, "r²SCAN": {"nearest_site_of_the_clean_cell_A": 1.28, "guest_to_neighbours_A": {"Al": [1.84, 1.85], "Ni": [2.18, 2.36, 2.58]}, "guest_Voronoi_volume_A3": 11.2, "largest_move_of_the_host_A": 0.94, "guest_Bader_charge_e": -1.01, "segregation_energy_eV": -1.88}}, {"form": "interstitial, 0.7 Å from the plane", "such_places_per_nm2": 3.26, "r²SCAN": {"nearest_site_of_the_clean_cell_A": 1.53, "guest_to_neighbours_A": {"Al": [1.86, 1.86], "Ni": [2.18, 2.28]}, "guest_Voronoi_volume_A3": 10.8, "largest_move_of_the_host_A": 0.81, "guest_Bader_charge_e": -1.02, "segregation_energy_eV": -1.82}}, {"form": "interstitial, 0.5 Å from the plane", "such_places_per_nm2": 3.26, "r²SCAN": {"nearest_site_of_the_clean_cell_A": 1.61, "guest_to_neighbours_A": {"Al": [1.88, 1.89], "Ni": [2.11, 2.42]}, "guest_Voronoi_volume_A3": 11.1, "largest_move_of_the_host_A": 0.97, "guest_Bader_charge_e": -1.0, "segregation_energy_eV": -1.71}}, {"form": "interstitial, 0.5 Å from the plane", "such_places_per_nm2": 3.26, "r²SCAN": {"nearest_site_of_the_clean_cell_A": 1.69, "guest_to_neighbours_A": {"Al": [1.93, 1.99, 2.13], "Ni": [2.19, 2.55, 2.65, 2.68]}, "guest_Voronoi_volume_A3": 10.5, "largest_move_of_the_host_A": 0.69, "guest_Bader_charge_e": -1.03, "segregation_energy_eV": -1.66}}, {"form": "interstitial, 1.7 Å from the plane", "such_places_per_nm2": 3.26, "r²SCAN": {"nearest_site_of_the_clean_cell_A": 1.11, "guest_to_neighbours_A": {"Al": [1.82, 1.91], "Ni": [2.07]}, "guest_Voronoi_volume_A3": 11.4, "largest_move_of_the_host_A": 1.06, "guest_Bader_charge_e": -1.02, "segregation_energy_eV": -1.64}}], "lowest_form": {"segregation_energy_eV": {"r²SCAN": -1.96, "PBEsol": -1.92, "RPBE": -1.79}, "agreement": "The methods agree on the sign. In r²SCAN, PBEsol and RPBE the boundary binds the guest. They span 0.17 eV, or 9% of the largest."}, "cohesion": {"method": "The cell is parted at the weakest cut that was found for the clean boundary (others may be as weak) by 13 Å of vacuum, with a dipole correction, and relaxed. The change in the work of separation is the guest's energy on the faces less that in its lowest form at the boundary (Rice and Wang's measure), so a positive one strengthens it and a negative one embrittles it. This is ideal brittle parting, with no plasticity, and it matters only as far as the guest gathers there. r²SCAN relaxed 5 of the potential's forms on the faces.", "lab_check": "Too few measurements could be compared to pass or fail our changes to cohesion in conducting compounds. r²SCAN had the right sign for 0 of 2 guests that mechanical tests find to strengthen NiAl's boundaries, or for 2 of 2 with the guest left where the cut finds it. No other compound was checked.", "with_the_guest_in_its_lowest_form_on_or_just_under_either_face": {"form": "added, 1.4 Å beyond the outermost plane of a face that ends in Al and Ni", "r²SCAN": {"guest_to_neighbours_A": {"Al": [1.71], "Ni": [2.27]}, "largest_move_of_the_host_A": 0.17, "guest_Bader_charge_e": -0.89, "change_in_work_function_eV": 0.27, "segregation_energy_eV": -4.56}, "change_in_work_of_separation_eV_per_guest": {"r²SCAN": -2.6, "PBEsol": -2.51, "RPBE": -2.59}, "at_this_coverage": {"r²SCAN": {"J_m2": -0.45, "percent_of_the_clean_work": -15.1}}, "agreement": "The methods agree on the sign. In r²SCAN, PBEsol and RPBE it lowers the work of separation of the boundary. They span 0.09 eV, or 3% of the largest."}, "with_the_guest_left_where_that_cut_finds_it": {"form": "added, 0.4 Å beyond the outermost plane of a face that ends in Al and Ni, with an atom of Ni pushed out of its site", "r²SCAN": {"site_without_the_guest": {"neighbours": "7 Al at a mean 2.49 Å and 5 Ni at a mean 2.85 Å", "Voronoi_volume_A3": 14.0}, "guest_to_the_pushed_atom_A": 3.54, "guest_off_that_site_A": 1.94, "guest_to_neighbours_A": {"Al": [1.9, 1.9]}, "largest_move_of_the_host_but_for_the_pushed_atom_A": 0.32, "guest_Bader_charge_e": -1.0, "change_in_work_function_eV": -0.1, "segregation_energy_eV": -2.37}, "change_in_work_of_separation_eV_per_guest": {"r²SCAN": -0.41, "PBEsol": -0.47, "RPBE": -0.64}, "at_this_coverage": {"r²SCAN": {"J_m2": -0.07, "percent_of_the_clean_work": -2.4}}, "agreement": "The methods agree on the sign. In r²SCAN, PBEsol and RPBE it lowers the work of this parting, which isn't the easiest. They span 0.23 eV, or 36% of the largest."}}, "structure": {"about": "The lowest form at the boundary, relaxed in r²SCAN, in Å, from the guest outwards. The boundary is normal to z.", "cell": [[8.267, -6.186, 0.0], [6.614, 6.186, 0.0], [0.0, 0.0, 26.488]], "atoms": "F 0.00 0.00 0.00; Al -1.74 -0.20 -0.69; Al 0.03 1.92 -0.08; Al 0.05 -1.94 0.90; Ni -0.85 -0.48 2.78; Ni -0.86 -2.42 -1.50; Al -0.03 -0.57 -2.95; Ni -0.95 1.72 -2.29; Al 1.66 -0.35 2.58; Ni 0.88 2.11 2.10; Al 1.65 -2.29 -1.38; Al 1.57 1.60 -2.24; Al -1.63 1.84 2.08; Ni -2.43 2.15 -0.15; Ni 2.43 2.19 -0.08; Al 3.28 -0.15 -0.31; Ni -2.34 -2.10 1.07; Ni 2.51 -2.15 1.01; Ni -3.32 0.21 0.97; Ni 2.48 -0.58 -2.87; Ni -2.49 -0.60 -2.99; Ni 0.80 -4.04 -0.06; Ni 0.79 3.85 -1.45; Ni -0.70 4.05 0.99; Al -3.31 -2.31 -1.45; Al 3.34 1.91 2.06; Al -3.40 1.63 -2.28; Al 0.11 -2.58 3.57; Al -1.70 -4.11 -0.06; Al 0.04 1.36 4.24; Ni -4.35 -0.21 -1.02; Al -3.26 -0.50 3.01; Al -1.69 4.01 -1.35; Ni 0.76 -2.81 -3.64; Ni 0.73 1.19 -4.48; Ni -0.77 -4.27 2.08; Ni 3.99 1.62 -2.21; Ni 4.14 -0.42 2.53; Ni 4.09 -2.30 -1.37; Al -1.72 -2.81 -3.74; Al -1.75 1.20 -4.52; Ni -2.31 -2.64 3.62; Al -0.07 3.41 -3.76; Al 1.71 -4.32 2.08; Ni 2.62 -2.54 3.56; Ni -4.12 2.06 2.19; Ni 2.52 1.38 4.23; Ni 0.93 -0.82 4.99; Ni -0.70 3.65 3.56; Al -0.10 -4.67 -2.17; Ni -2.44 1.40 4.32; Al -4.84 -1.85 0.90; Al -4.93 1.94 -0.04; Al -1.56 -0.83 5.10; Ni -0.90 -1.03 -5.24; Al 1.75 3.63 3.65; Al 4.97 -2.12 0.95; Al 1.59 -1.02 -5.19; Ni 2.41 3.38 -3.75; Al 3.23 -2.79 -3.68; Ni 2.34 -4.62 -2.22; Al 3.22 1.17 -4.49; Ni -2.54 3.45 -3.68; Al 4.91 -0.57 -2.86; Ni 5.90 -0.07 0.19; Al -5.05 -0.60 -3.13; Al -3.19 3.66 3.62; Al 3.39 -0.79 4.99; Ni -4.23 1.22 -4.52; Al -3.37 -1.01 -5.26; Ni -5.73 -0.43 2.74; Ni -0.86 5.58 -3.00; Ni 0.85 -4.85 4.24; Ni -0.76 -3.06 5.83; Ni -4.09 -0.84 5.18; Ni -0.75 0.96 6.54; Ni 4.07 -1.04 -5.21; Al 5.01 1.31 4.24; Al -4.93 1.37 4.32; Al -6.69 -0.16 -0.49; Ni 0.88 3.15 5.86; Al 1.72 -3.04 5.79; Ni -0.91 2.96 -6.03; Al -0.09 -3.24 -5.98; Al -0.08 0.75 -6.76; Al -1.58 3.16 5.82; Al 1.72 0.93 6.54; Al 1.56 2.94 -6.03; Al 1.56 -5.00 -4.50; Al 6.67 -0.40 2.56; Ni 2.39 -3.22 -5.98; Ni 2.40 0.75 -6.76; Ni -2.57 -3.24 -6.00; Ni -2.56 0.77 -6.79; Ni 5.69 1.16 -4.43; Al -3.23 -3.06 5.83; Al 0.07 5.38 5.06; Al -3.24 0.95 6.60; Al 0.07 -1.26 7.32; Al -3.39 2.97 -6.00; Al -1.73 5.17 -5.25; Ni 0.74 -1.46 -7.47; Ni 5.90 -0.81 5.02; Ni 4.19 -3.02 5.84; Ni 4.20 0.93 6.53; Ni 2.55 -1.27 7.30; Ni -2.43 -1.28 7.36; Al -1.76 -1.45 -7.52; Ni -5.87 -1.04 -5.32; Al 3.20 -1.45 -7.51; Al 4.88 0.75 -6.74; Al 0.06 -5.25 6.56; Al -5.05 0.77 -6.78; Al 0.04 2.71 8.12; Ni 0.75 -5.43 -6.78; Ni 0.69 2.51 -8.33; Ni -4.23 -1.46 -7.50; Ni -5.74 0.95 6.57; Ni 0.86 -3.47 8.06; Al -1.78 2.52 -8.30; Ni -0.77 4.92 7.35; Ni -2.45 2.73 8.09; Ni 2.50 2.71 8.10; Ni 0.93 0.52 8.85; Al -0.12 4.74 -7.56; Al -1.56 0.50 8.81; Al -1.61 -3.49 8.10; Al -4.91 -1.26 7.40; Al 5.02 -1.25 7.33; Ni -0.89 0.37 -9.06; Ni -0.96 -3.68 -8.30; Al 1.58 0.33 -9.03; Al 1.53 -3.67 -8.28; Al 3.18 2.51 -8.29; Al 3.35 -3.48 8.10; Al 3.40 0.49 8.80; Ni 5.69 -1.45 -7.50; Al -3.38 0.34 -9.04; Ni -4.26 2.52 -8.32; Ni -4.03 0.52 8.88; Ni -0.77 -1.75 9.63; Al -0.16 -1.90 -9.69; Al 1.71 -1.71 9.59; Ni 4.07 0.37 -9.05; Ni 2.28 -1.94 -9.76; Al -3.25 -1.71 9.62; Ni -2.69 -1.94 -9.76; Ni 5.89 0.51 8.86; Ni -0.86 2.28 10.38; Ni 4.19 -1.74 9.65; Ni 0.88 4.44 9.67; Ni -1.04 4.25 -9.78; Al 1.49 4.28 -9.70; Al -1.60 4.48 9.62; Ni -5.85 0.38 -9.07; Al 1.66 2.24 10.44; Al -0.07 2.09 -10.73; Al -6.53 0.51 8.82; Al 4.79 -1.90 -9.70; Al 0.10 0.12 11.07; Ni 2.41 2.13 -10.63; Ni -2.55 2.13 -10.63; Al 0.01 -3.94 10.42; Al 6.54 0.34 -9.04; Al -3.30 2.25 10.43; Ni 0.73 -0.22 -11.20; Ni -2.32 0.08 11.04; Al -1.74 -0.18 -11.20; Ni 2.45 -3.90 10.37; Ni 2.64 0.06 11.03; Ni 4.10 2.27 10.37; Ni 0.75 -4.06 -10.63; Al -1.72 -4.10 -10.73; Al 3.22 -0.18 -11.20; Ni -4.23 -0.22 -11.20; Al -5.03 2.09 -10.73; Ni 0.83 -2.18 11.85; Al -4.86 0.13 11.08; Al 5.06 0.13 11.08; Al -1.64 -2.28 11.92; Al 0.01 -2.40 -12.30; Al 0.01 3.90 11.93; Ni 5.69 -0.22 -11.20; Al 3.31 -2.28 11.93; Ni 2.44 -2.37 -12.27; Ni -4.13 -2.18 11.86; Ni -2.52 -2.37 -12.27; Ni -2.48 4.00 11.86; Ni -0.87 3.82 -12.27; Al 1.66 3.79 -12.30; Al -6.70 -0.18 -11.20; Al -1.72 1.86 12.84; Ni -0.81 -0.40 13.15; Ni -7.28 0.08 11.05; Al 1.68 -0.36 13.15; Al -3.30 3.79 -12.30; Ni 0.68 1.80 -13.19; Al 3.24 1.86 12.84; Al -3.28 -0.36 13.15; Al 1.59 -4.32 12.84; Ni 4.15 -0.40 13.15; Ni -0.97 -4.39 -13.19; Ni -4.28 1.80 -13.19; Ni -5.77 -0.40 13.15; Al 6.64 -0.36 13.15"}, "run_times": ["relaxations with the learned potential PET-MAD, which propose the guest's sites, 4 runs (128 to 204 atoms): 148 to 648 s each on 16 vCPUs (AMD EPYC, Intel Xeon).", "r²SCAN relaxation, 6 runs (128 to 129 atoms): 193 to 303 s each on 8 vCPUs (AMD EPYC).", "r²SCAN single point, with a search for lower electronic states, in the DFT code, 4 runs (128 to 205 atoms): 37 to 140 s each on one H100.", "r²SCAN single point, with a search for lower electronic states, in the DFT code, 8 runs (129 to 205 atoms): 38 to 92 s each on one H200.", "PBEsol stresses of the perfect crystal, for its lattice, in the DFT code (2 atoms): 5 s on 16 vCPUs (AMD EPYC).", "PBEsol single point, with a search for lower electronic states, in the DFT code, 4 runs (128 to 204 atoms): 22 to 39 s each on one H200.", "RPBE stresses of the perfect crystal, for its lattice, in the DFT code (2 atoms): 7 s on 16 vCPUs (AMD EPYC).", "RPBE single point, with a search for lower electronic states, in the DFT code, 5 runs (128 to 205 atoms): 22 to 52 s each on one H100.", "r²SCAN relaxation, 17 runs (204 to 205 atoms): 146 to 635 s each on 16 vCPUs (AMD EPYC, Intel Xeon).", "r²SCAN single point, with a search for lower electronic states, in the DFT code, in which at least one calculation stopped for want of memory (204 atoms): 1,165 s on 16 vCPUs (Intel Xeon).", "r²SCAN relaxation, 12 runs (204 to 205 atoms): 10 to 29 s each on one H200.", "r²SCAN relaxation, 8 runs (204 to 205 atoms): 14 to 23 s each on one H100.", "PBEsol single point, with a search for lower electronic states, in the DFT code, 3 runs (205 atoms): 32 to 45 s each on one H100.", "RPBE single point, with a search for lower electronic states, in the DFT code, 2 runs (204 atoms): 28 to 49 s each on one H200."]}